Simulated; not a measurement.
{"formula": "CsBiCuF6", "space_group": "P1", "property": "refractive index and optical absorption", "method": {"name": "r²SCAN by independent particles, moved to HSE06's gap, without excitons, local fields, phonons or spin–orbit coupling", "program": "dft", "known_error": "We have no test on magnets, and in our tests on 54 other crystals with direct gaps over 1.2 eV, it missed the refractive index measured below the gap by 3% on average."}, "notes": ["The onsets share the error of HSE06's gap. In our tests on 44 magnetic insulators of 3d metals, HSE06 missed the measured gap, mostly an edge of absorption, by 0.7 eV on average, and was usually too wide.", "Coordinates of k are in the reciprocal axes of the conventional cell.", "The remaining notes are on the crystal's structure and ground state.", "r²SCAN can choose the wrong magnetic order, or give one to a crystal that really has none."], "caution": "Some of these results are doubtful; see the notes after them.", "structure": {"cell": {"a": 5.459, "b": 5.782, "c": 6.037, "alpha": 89.7, "beta": 88.34, "gamma": 67.25}, "sites": [["Cs", "1a", 0, 0, 0], ["Bi", "1a", 0.6805, 0.6542, 0.4933], ["Cu", "1a", 0.3169, 0.3007, 0.4381], ["F", "1a", 0.0328, 0.2546, 0.5879], ["F", "1a", 0.0504, 0.5137, 0.2445], ["F", "1a", 0.3026, 0.66, 0.6207], ["F", "1a", 0.5108, 0.8926, 0.2258], ["F", "1a", 0.5648, 0.0693, 0.6289], ["F", "1a", 0.5884, 0.3859, 0.2883]], "relaxed_in": "r²SCAN", "starting_structure": "a calculated one from the Alexandria database"}, "values": {"refractive_index_at_long_wavelengths": 1.49, "electronic_permittivity": 2.23, "refractive_index_at_589_nm": 1.5, "refractive_index_at_589_nm_by_polarisation": {"at 28° from c": 1.48, "at 32° from b": 1.51, "at 37° from a": 1.52}, "birefringence_at_long_wavelengths": 0.043, "birefringence_at_589_nm": 0.046, "abbe_number": 69, "onset_of_direct_absorption_at_1_per_μm_eV": 5.02, "onset_above_band_gap_eV": 0.12, "onset_of_direct_absorption_at_10_per_μm_eV": 7.67, "direct_absorption_at_589_nm_per_μm": 0, "efficiency_of_an_ideal_solar_cell_0.5_μm_thick_by_direct_absorption_percent": 0.0}, "ground_state": {"method": "r²SCAN", "program": "dft", "energy_above_hull_meV_per_atom": 64, "magnetic_order": "ferromagnetic", "kind_of_order_is_decided_in_this_method": false}, "notes_on_the_results": {"notes": ["Every transition is moved up by 3.07 eV, which makes the least direct gap 5.01 eV, as in HSE06. The band gap in HSE06 is 4.91 eV, and without phonons nothing is absorbed between the two.", "The transition across r²SCAN's least direct gap, at the zone-boundary point k = (0.5, 0, 0.5), is forbidden or nearly so: its Kane energy 2|p|²/m is under 0.01 eV. No transition at that point up to 3.0 eV higher has a mean Kane energy of 1 eV.", "Some polarisation reaches 1 per μm at 5.01 eV, but from 5.19 to 5.55 eV none does, and only at 7.63 eV do they all. The first polarisation lies at 12° from b and the last at 23° from c, 65° apart. In between, the strongest absorption falls back to 0.00 per μm, at 5.37 eV.", "Up to 12 eV, the mean ε₂, smoothed by 0.1 eV, has 5 peaks, of which the lowest in energy and the most prominent are 0.51 at 7.8 eV, 1.8 at 8.9 eV, 2.0 at 9.7 eV and 1.9 at 11.7 eV.", "The shift exceeds the gap that it corrects, so the strength of the absorption near the edge is uncertain. Where that absorption is strong, the index is uncertain too, even at long wavelengths. In a magnet one shift for all transitions is crude, and those within an ion's own shell, which colour many such crystals, are missing. If p, d or f levels of Bi form a band edge, spin–orbit coupling mixes them, which can brighten a weak or forbidden transition, though not one that parity forbids, and can shrink the spread between polarisations.", "A weaker band lies below the main absorption, and the onset at 1 per μm may be either's.", "The remaining notes are on the crystal's structure and ground state.", "The crystal's relaxation moved far from the starting structure.", "The magnetic order is undecided, since the lowest states are too close to rank with confidence.", "The gap depends on the order: in r²SCAN and on the same k-points, another state, with opposed spins and no net moment, has a gap that is 0.09 eV wider.", "Without a U, the gap in r²SCAN of a compound with moments on an open d shell can be several times too narrow."]}, "run_times": {"this_property": ["HSE06 single point with band energies (9 atoms, 48 k-points, bands at 4 k-points, spin-polarised): 65 s on 16 vCPUs (Intel Xeon).", "r²SCAN single point with independent-particle optics (9 atoms, 216 k-points, 78 bands, k·p interpolation between the k-points, spin-polarised): 81 s on 16 vCPUs (Intel Xeon).", "r²SCAN single point with independent-particle optics (9 atoms, 216 k-points, 1 k-point for the optics, 15 empty bands, spin-polarised): 79 s on 16 vCPUs (Intel Xeon).", "Together these used 60 vCPU-minutes."]}}